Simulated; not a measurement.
{"formula": "Cu2CdGeSe4", "space_group": "I-42m", "property": "vacancy", "of": {"defect": "Ge vacancy", "ends_as": "Cu on Ge's site beside a vacancy of Cu", "charge": 0}, "method": {"name": "r²SCAN supercell, relaxed in a fixed cell", "program": "dft", "known_error": "In 25 pure metals the vacancy's energy was 0.3 eV from the measured one on average and up to 1.1 eV off, and five vacancies other than O's in compounds with a gap were 0.2 to 1.1 eV too low; no alloy or metallic compound was checked, and of magnetic compounds only two oxides, whose O vacancies were 0.3 and 0.9 eV too high."}, "notes": ["It is in a supercell of 64 atoms that repeats every 11.5 Å.", "This functional tends to spread holes that may really be localised, with a distortion and a deep level, and no starting structure was made to localise a single one.", "Only the neutral defect was calculated, though in a crystal with a gap a charged one may cost less.", "The remaining notes are on the crystal's structure and ground state.", "r²SCAN puts Cu's and Ag's filled d levels too high, so such a compound's gap is typically 0.6 to 1.1 eV too narrow, and can close."], "caution": "Some of these results are doubtful; see the notes after them.", "values": {"formation_energy_with_its_atom_put_in_its_element_eV": 1.51, "the_same_with_no_atom_moved_eV": 3.04, "element_as": "Ge (space group Fd-3m)", "change_of_net_moment_muB": 0.0}, "structure": {"cell": {"a": 5.773, "c": 11.081}, "sites": [["Cu", "4d", 0, 0.5, 0.25], ["Cd", "2a", 0, 0, 0], ["Ge", "2b", 0, 0, 0.5], ["Se", "8i", 0.2307, 0.2307, 0.3648]], "relaxed_in": "r²SCAN", "starting_structure": "a calculated one from the Materials Project"}, "ground_state": {"method": "r²SCAN", "program": "dft", "energy_above_hull_meV_per_atom": 3, "magnetic_order": "none"}, "notes_on_the_results": {"notes": ["Relaxing moves the nearest atoms: 4 Se by 0.03 Å inwards on average. One Cu atom moves into the empty site and leaves its own, so the defect is an antisite beside a vacancy of Cu. The distances that shorten by 0.4 Å or more, to under 3.6 Å, are 1 Cu–Se from 6.15 to 2.37 Å, 1 Cu–Se from 4.60 to 2.38 Å and 1 Cu–Se from 4.73 to 2.39 Å.", "The crystal's gap in r²SCAN is 0.16 eV, and the vacancy leaves 4.0 holes in the valence band or near it. Electrons or holes crowd the band of so small a cell, and an estimate of that, 0.24 eV, has been taken off the energy. Even so, the vacancy's energy can lie 0.5 eV from a lone one's.", "A learned potential (PET-OMat) gave DFT its first guess, and found no other low minimum by pushing the atoms around this vacancy. Four further starting structures for DFT had a new bond or two between the vacancy's anions. Those gave no clearly lower form. The potential also relaxed nearby atoms of other elements into the empty site. Only its lowest result was a further starting structure for DFT, with one Cu moved in from 4.0 Å away. That led to the lowest form. No run began with a new bond between the anions around the site that the Cu left, which might lower the form with the moved Cu. A form with the site still empty could persist behind a barrier, which wasn't calculated. Such a search can miss a still lower form. Also relaxed: the same site from its first guess, 1.02 eV higher (its largest move is Cd's 0.20 Å); the same site from a starting structure with bonded anions, 1.53 eV higher (its largest move is Se's 0.76 Å, its shortest new contact is Se–Se at 2.50 Å and its highest filled level lies about 0.0 eV above the valence band); the same site from a starting structure with bonded anions, 2.12 eV higher (its largest move is Se's 0.77 Å and its shortest new contact is Se–Se at 2.49 Å). Part of that comparison is only on the relaxation's coarser k-points.", "The crystal lies above a mixture that has elemental Ge, so Ge's chemical potential in it may be above the element's, which would raise the energy by as much.", "The remaining notes are on the crystal's structure and ground state.", "An estimate puts this formula's other structure higher. It rests on a stored DFT result in the DFT code's r²SCAN+rVV10, shifted by a fit to the scale of the DFT code's r²SCAN. Only the shift depends on a structure that a learned potential relaxed."]}, "run_times": {"this_property": ["The learned potential PET-OMat, relaxations of a supercell with a vacancy (63 atoms, 1 defect position): 22 s on 16 vCPUs (Intel Xeon).", "r²SCAN relaxation in a fixed cell, 7 runs (9 k-points): from 59 s (63 atoms, 5 steps) to 2.2 min (63 atoms, 8 steps) on 16 vCPUs, summing to 12 min.", "r²SCAN single point, 14 runs (63 atoms): from 64 s (9 k-points, spin-polarised) to 9.0 min (32 k-points) on 16 vCPUs, summing to 37 min.", "r²SCAN single point, 4 runs: from 10 s (8 atoms, 72 k-points) to 13 min (63 atoms, 9 k-points, spin-polarised) on 4 vCPUs, summing to 22 min.", "Together these used 15 vCPU-hours.", "Its runs, timed or not, include those on the perfect crystal, but not any shared ones behind its element's energy.", "Besides those, the learned potential PET-OMat, relaxations with an atom of another element moved into the empty site: 3 min on 16 vCPUs (Intel Xeon), for 64 vacancies at once."]}}